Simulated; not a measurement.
{"material": "amorphous SiO₂/largely crystalline HfO₂ with an oxide layer of Pa, at 3.6×10¹⁴ cations/cm²", "family": "thinner and thicker dipole layers between amorphous silica and largely crystalline hafnia", "design": {"dopant": "Pa", "codopant": null, "share": 50, "cations": 4}, "added_cations_1e14_per_cm2": {"Pa": 3.63}, "method": "Learned potentials made this structure. NEP89 quenched the two films, and PET-MAD relaxed them, and then, with every mass set to 25 u, melted the middle of the stack at 5000 K, held it at 3200 K for 4.5 ps, cooled it to 1400 K in 9 ps and then to 100 K, and relaxed it. r²SCAN at 500 eV (PAW, Γ point, dipole correction) then relaxed it for up to 12 steps, towards 0.12 eV/Å. Atoms tagged 0 stayed where the potentials put them, and those tagged 2 moved as one body. The undoped stacks' and crystalline oxides' values were calculated beforehand in the DFT code, with the same PAW files. A threshold shift is the vacuum step of a blank, which is the same stack with a layer of HfO₂, less this stack's. The blank's layer has as many cations as this one. What HSE06 adds to the blank is taken from a blank with eight. No cell was tested for whether bonds still join the silica to the hafnia.", "check_against_measurements": "At this dose the method failed its check. With La, Al and Y, mean shifts from the blank were 0.165 V off, where predicting no shift gives 0.166, though the three came out in the measured order. From the stack with no layer, which wasn't the check's zero, they were 0.05 V off. The measured values were interpolated or scaled from other doses, and the other elements and quantities are unchecked at this one. No measured shift was compared for Pa.", "limits": "There is no silicon channel, gate metal or fixed charge, and the layer was put at the interface by hand. The potentials have no explicit long-range electrostatics. PET-MAD's energies favour large dipoles more than r²SCAN's do, so it probably exaggerates differences between layers. The slab's free faces can set its gap. The melt's height is fixed by an assumed volume for each oxide, which the added thickness mostly repeats.", "note": "This is one small glass. Its step scatters from glass to glass by 0.6 to 1.2 V, depending on the layer, so only the mean of many is a prediction. A state's shares are as the DFT code divides it among the atoms, and another division would give other shares.", "zero_of_the_shifts": "The blank only adds HfO₂ to HfO₂, which should shift nothing, yet its vacuum step lies 0.21 ± 0.05 V from that of the stack with no layer, for an unknown cause. So the zero of these shifts is unsure by about that much, and those from the blank were mostly more negative than the measured ones.", "threshold_shift_of_all_cells_V": {"mean": -0.233, "standard_error": 0.067, "cells": 126, "mean_from_the_stack_with_no_layer": -0.027}, "r2SCAN": {"vacuum_step_hafnia_less_silica_eV": -1.494, "slab_gap_eV": 2.901, "highest_filled_state_shares": {"O": 0.95, "Si": 0.0, "Hf": 0.05, "Pa": 0.0}, "lowest_empty_state_shares": {"O": 0.11, "Si": 0.0, "Hf": 0.01, "Pa": 0.88}, "threshold_shift_V": -0.4, "largest_force_left_eV_per_angstrom": 0.083, "dopants": {"Pa": {"effective_coordination_number": 4.76, "oxygen_bond_angstrom": 2.119, "share_of_its_oxygens_on_Si": 0.44, "share_of_its_oxygens_on_Hf": 0.56}}, "Si_O_Si_bridges": 42, "oxygens_on_one_Si": 12, "O_O_bonds": 0}, "structure_from_the_learned_potentials": {"cell_angstrom": [10.5, 10.5, 28.0], "elements": "O O O Si O Si O Si O O O Si Si O Si O Si O O Si O O O Si Si O O O Si Si O Si O Si O Si O Si O Si O O Si O Si O O O O Si O O O O O O O O O O Si O Si O Si O O O O O Si O O O O O Hf O Hf Hf Hf Hf O O O O Hf O O Hf O O Hf O O Hf O O Hf O O O Hf O O O O Hf O Hf Hf O O O Hf O Hf O Hf O Hf O O Hf O O O O O O O O O O Hf Hf O Hf O Hf O O Hf O O Pa O O Pa O O O Pa Pa O O O O", "tags": "00010110010111000001011011011100011010101001101101001010110000110101000111112111221121212222221222112111212122122211121211122221211211212212211211111111111111", "positions_angstrom": [[5.747, 2.725, 7.619], [1.735, 3.892, 5.65], [0.318, 4.396, 7.797], [6.109, 3.216, 9.172], [6.294, 5.914, 7.479], [3.334, 4.054, 10.71], [2.206, 4.059, 9.549], [0.259, 4.372, 6.169], [9.318, 0.576, 5.388], [6.331, 3.057, 12.879], [5.131, 6.697, 5.383], [10.475, 8.699, 11.63], [0.842, 4.88, 9.265], [0.777, 1.464, 12.177], [8.843, 1.992, 6.049], [10.344, 5.91, 5.766], [7.461, 5.685, 8.581], [9.013, 8.357, 6.028], [1.593, 8.544, 7.752], [6.157, 9.558, 12.804], [6.5, 4.325, 5.428], [5.732, 8.888, 9.668], [9.574, 9.999, 11.979], [5.953, 2.95, 6.03], [1.557, 8.027, 9.254], [7.935, 5.33, 12.679], [3.918, 0.04, 8.615], [10.317, 4.667, 10.501], [2.766, 0.861, 15.463], [4.296, 8.969, 8.944], [9.634, 3.344, 5.559], [9.035, 6.769, 6.23], [1.346, 0.962, 8.421], [1.842, 2.503, 12.846], [2.829, 7.551, 14.364], [6.416, 5.857, 5.85], [0.532, 8.9, 10.11], [2.049, 9.017, 6.27], [6.602, 2.146, 10.272], [10.226, 0.905, 8.452], [7.331, 6.658, 9.864], [4.352, 7.884, 7.722], [3.193, 3.701, 6.378], [1.265, 6.462, 9.261], [6.37, 7.7, 10.628], [0.735, 9.336, 5.412], [3.064, 8.367, 9.903], [3.016, 5.391, 11.627], [9.304, 1.963, 7.618], [6.976, 1.974, 11.863], [8.743, 6.346, 7.803], [9.842, 10.011, 7.725], [0.958, 3.792, 13.272], [4.4, 3.028, 5.465], [6.989, 8.431, 11.938], [3.531, 5.275, 6.859], [4.787, 3.919, 9.904], [3.022, 2.825, 11.748], [7.236, 1.981, 5.714], [2.794, 10.474, 6.377], [9.833, 9.723, 6.125], [7.792, 6.409, 5.275], [9.835, 1.05, 11.576], [8.614, 2.004, 12.086], [3.943, 6.858, 6.485], [9.799, 1.119, 9.968], [7.516, 4.09, 8.898], [7.179, 2.819, 17.081], [2.828, 7.73, 5.672], [3.059, 2.506, 7.5], [2.815, 0.906, 7.73], [6.435, 0.504, 12.194], [3.923, 6.461, 17.703], [2.068, 9.967, 15.227], [5.117, 6.428, 13.787], [5.576, 5.144, 16.0], [0.454, 5.447, 22.294], [5.554, 2.728, 19.1], [8.702, 4.08, 17.177], [0.455, 1.774, 18.45], [2.206, 8.111, 21.19], [7.453, 5.448, 22.294], [9.745, 9.411, 15.049], [2.946, 10.264, 18.441], [7.455, 6.7, 20.711], [5.768, 7.938, 19.115], [9.204, 8.111, 21.193], [0.436, 7.835, 16.777], [7.452, 3.976, 20.907], [5.701, 2.86, 21.197], [0.453, 9.226, 20.907], [9.202, 4.3, 22.722], [7.455, 0.195, 22.3], [7.452, 1.449, 20.719], [9.263, 5.76, 18.139], [0.454, 0.194, 22.301], [5.708, 9.548, 22.722], [2.204, 4.298, 22.724], [0.908, 8.393, 14.733], [2.232, 2.554, 19.109], [7.456, 9.229, 20.903], [3.854, 3.413, 17.222], [7.587, 7.084, 18.545], [0.139, 6.509, 14.155], [5.699, 1.492, 22.673], [7.448, 8.199, 16.887], [2.202, 6.74, 22.662], [0.549, 6.778, 18.481], [5.704, 6.743, 22.664], [3.952, 5.447, 22.293], [4.109, 6.568, 15.566], [3.95, 3.974, 20.904], [9.202, 9.546, 22.725], [9.205, 1.49, 22.673], [3.918, 8.554, 18.442], [9.266, 8.132, 19.017], [1.951, 3.9, 16.585], [2.201, 1.488, 22.675], [7.239, 1.493, 18.495], [5.701, 4.302, 22.719], [6.049, 9.868, 16.278], [10.498, 3.174, 16.918], [2.164, 7.865, 19.122], [2.202, 2.857, 21.199], [0.453, 6.699, 20.709], [3.954, 6.7, 20.709], [2.206, 9.545, 22.72], [6.448, 9.601, 14.39], [9.206, 6.741, 22.666], [1.258, 8.59, 12.631], [1.58, 5.165, 18.016], [0.453, 1.447, 20.717], [10.386, 0.048, 17.961], [6.867, 5.209, 18.312], [9.202, 2.86, 21.198], [3.846, 1.443, 18.211], [3.951, 1.448, 20.717], [5.706, 8.111, 21.19], [2.079, 1.697, 16.744], [3.956, 0.195, 22.3], [3.958, 9.227, 20.906], [9.093, 2.564, 19.003], [9.321, 9.258, 16.921], [0.454, 3.974, 20.907], [5.101, 6.81, 11.059], [10.128, 5.397, 12.568], [2.568, 1.885, 14.19], [8.422, 4.688, 15.333], [3.533, 7.364, 12.331], [9.715, 7.291, 11.661], [4.321, 0.774, 16.056], [5.58, 0.226, 18.26], [4.87, 4.789, 18.37], [6.663, 4.807, 14.142], [2.753, 5.138, 15.366], [4.575, 9.168, 12.602], [4.589, 8.495, 16.51], [7.814, 0.219, 17.033]]}, "structure_after_r2SCAN": {"cell_angstrom": [10.5, 10.5, 28.0], "elements": "O O O Si O Si O Si O O O Si Si O Si O Si O O Si O O O Si Si O O O Si Si O Si O Si O Si O Si O Si O O Si O Si O O O O Si O O O O O O O O O O Si O Si O Si O O O O O Si O O O O O Hf O Hf Hf Hf Hf O O O O Hf O O Hf O O Hf O O Hf O O Hf O O O Hf O O O O Hf O Hf Hf O O O Hf O Hf O Hf O Hf O O Hf O O O O O O O O O O Hf Hf O Hf O Hf O O Hf O O Pa O O Pa O O O Pa Pa O O O O", "tags": "00010110010111000001011011011100011010101001101101001010110000110101000111112111221121212222221222112111212122122211121211122221211211212212211211111111111111", "positions_angstrom": [[5.747, 2.725, 7.619], [1.735, 3.892, 5.65], [0.318, 4.396, 7.797], [6.154, 3.152, 9.16], [6.294, 5.914, 7.479], [3.351, 3.862, 10.69], [2.253, 3.939, 9.508], [0.259, 4.372, 6.169], [9.318, 0.576, 5.388], [6.238, 2.786, 12.743], [5.131, 6.697, 5.383], [10.413, 8.437, 11.563], [0.92, 4.813, 9.238], [0.765, 1.193, 12.176], [8.843, 1.992, 6.049], [10.344, 5.91, 5.766], [7.461, 5.685, 8.581], [9.013, 8.357, 6.028], [1.593, 8.544, 7.752], [6.115, 9.388, 12.752], [6.5, 4.325, 5.428], [5.716, 8.872, 9.661], [9.55, 9.754, 11.944], [5.953, 2.95, 6.03], [1.572, 7.962, 9.224], [7.815, 5.06, 12.572], [3.918, 0.04, 8.615], [10.404, 4.577, 10.47], [2.769, 0.502, 15.295], [4.277, 8.968, 8.939], [9.634, 3.344, 5.559], [9.035, 6.769, 6.23], [1.346, 0.962, 8.421], [1.812, 2.281, 12.784], [2.797, 7.194, 14.255], [6.416, 5.857, 5.85], [0.431, 8.701, 10.048], [2.049, 9.017, 6.27], [6.702, 2.011, 10.162], [10.226, 0.905, 8.452], [7.332, 6.642, 9.853], [4.352, 7.884, 7.722], [3.193, 3.701, 6.378], [1.41, 6.374, 9.237], [6.318, 7.64, 10.574], [0.735, 9.336, 5.412], [3.04, 8.372, 9.904], [3.063, 5.184, 11.62], [9.304, 1.963, 7.618], [6.956, 1.732, 11.75], [8.743, 6.346, 7.803], [9.842, 10.011, 7.725], [0.904, 3.551, 13.2], [4.4, 3.028, 5.465], [6.963, 8.279, 11.905], [3.531, 5.275, 6.859], [4.829, 3.763, 9.951], [2.988, 2.607, 11.684], [7.236, 1.981, 5.714], [2.794, 10.474, 6.377], [9.833, 9.723, 6.125], [7.792, 6.409, 5.275], [9.815, 0.809, 11.57], [8.569, 1.727, 12.099], [3.943, 6.858, 6.485], [9.792, 1.004, 9.976], [7.516, 4.09, 8.898], [7.172, 2.343, 16.858], [2.828, 7.73, 5.672], [3.059, 2.506, 7.5], [2.815, 0.906, 7.73], [6.322, 0.296, 12.034], [3.85, 5.986, 17.528], [2.061, 9.654, 14.917], [5.1, 6.099, 13.68], [5.495, 4.729, 15.893], [0.451, 4.918, 22.099], [5.526, 2.265, 18.894], [8.687, 3.61, 16.952], [0.446, 1.317, 18.25], [2.202, 7.582, 20.994], [7.45, 4.919, 22.099], [9.72, 9.026, 14.943], [2.946, 9.759, 18.242], [7.452, 6.171, 20.516], [5.763, 7.416, 18.917], [9.2, 7.582, 20.997], [0.479, 7.416, 16.615], [7.449, 3.447, 20.711], [5.698, 2.331, 21.001], [0.45, 8.697, 20.712], [9.199, 3.771, 22.526], [7.452, -0.334, 22.105], [7.448, 0.92, 20.524], [9.246, 5.285, 17.918], [0.451, -0.335, 22.106], [5.705, 9.019, 22.527], [2.201, 3.769, 22.529], [0.888, 8.05, 14.622], [2.218, 2.057, 18.938], [7.453, 8.7, 20.708], [3.781, 2.97, 17.052], [7.58, 6.58, 18.357], [0.135, 6.188, 14.051], [5.696, 0.963, 22.478], [7.436, 7.729, 16.719], [2.199, 6.211, 22.467], [0.539, 6.283, 18.287], [5.7, 6.214, 22.469], [3.949, 4.918, 22.097], [4.031, 6.159, 15.439], [3.947, 3.445, 20.709], [9.198, 9.017, 22.53], [9.202, 0.961, 22.478], [3.9, 8.047, 18.295], [9.262, 7.63, 18.817], [1.906, 3.419, 16.295], [2.198, 0.959, 22.48], [7.236, 1.062, 18.315], [5.698, 3.773, 22.523], [6.046, 9.423, 16.184], [10.453, 2.689, 16.666], [2.141, 7.358, 18.937], [2.198, 2.328, 21.004], [0.45, 6.17, 20.514], [3.951, 6.171, 20.514], [2.203, 9.016, 22.524], [6.513, 9.43, 14.302], [9.203, 6.212, 22.471], [1.241, 8.258, 12.501], [1.505, 4.671, 17.731], [0.45, 0.918, 20.522], [10.396, -0.424, 17.833], [6.854, 4.708, 18.115], [9.198, 2.33, 21.003], [3.818, 0.957, 18.056], [3.948, 0.92, 20.522], [5.703, 7.582, 20.995], [2.043, 1.221, 16.61], [3.953, -0.334, 22.105], [3.955, 8.698, 20.711], [9.079, 2.107, 18.801], [9.312, 8.796, 16.814], [0.45, 3.445, 20.712], [5.03, 6.739, 10.922], [9.991, 5.123, 12.516], [2.543, 1.696, 14.156], [8.355, 4.305, 15.131], [3.495, 7.172, 12.246], [9.642, 7.039, 11.643], [4.303, 0.368, 15.897], [5.579, -0.222, 18.094], [4.86, 4.301, 18.147], [6.558, 4.473, 14.02], [2.735, 4.709, 15.154], [4.542, 8.944, 12.62], [4.576, 8.056, 16.358], [7.824, -0.262, 16.94]]}, "run_times": ["melt and quench of 2 cells with the learned potential PET-MAD, 64 runs (158 atoms): 2,570 to 5,644 s each on 4 vCPUs (AMD EPYC, Intel Xeon).", "r²SCAN relaxation, 128 runs (158 atoms): 248 to 4,506 s each on 16 vCPUs (AMD EPYC, Intel Xeon).", "HSE06 single point, 4 runs (158 atoms): 393 to 903 s each on 16 vCPUs (AMD EPYC, Intel Xeon)."]}